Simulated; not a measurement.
{"formula": "RaLaBr5", "space_group": "C2/c", "property": "refractive index and optical absorption", "method": {"name": "r²SCAN+rVV10 by independent particles, moved to HSE06's gap, without excitons, local fields, phonons or spin–orbit coupling", "program": "dft", "known_error": "In our tests on 54 crystals with direct gaps over 1.2 eV, it missed the refractive index measured below the gap by 3% on average, while Abbe numbers were about a quarter too high, and absorption near the edge was often only half the measured."}, "notes": ["r²SCAN+rVV10 misplaces the f levels of La, so the transitions from or to them are unreliable.", "The onsets rest on HSE06's gap, which is too narrow in such halides, and leave out excitons, which lower a real edge and so take back part of that error. In our tests on five, that gap lay from 1.5 eV under the measured edge of absorption to 0.3 above it.", "The remaining notes are on the crystal's structure and ground state.", "Rough estimates, from structures that learned potentials relaxed, put some other structures of this formula higher, and DFT didn't calculate them.", "Nearly all the compounds of Ra from which the hull is built are copies of like elements' compounds, so a missing competing phase is likelier than usual.", "The gap of a halide in r²SCAN+rVV10 is typically 25 to 35% too narrow, by our tests.", "With spin–orbit coupling a gap in r²SCAN+rVV10 is usually too narrow, so it needn't be nearer the real one than the gap without."], "caution": "Some of these results are doubtful; see the notes after them.", "structure": {"cell": {"a": 5.954, "b": 20.851, "c": 7.363, "beta": 92.87}, "sites": [["Ra", "4e", 0, 0.1728, 0.25], ["La", "4e", 0, 0.4216, 0.25], ["Br", "4e", 0, 0.8694, 0.25], ["Br", "8f", 0.0069, 0.3085, 0.9927], ["Br", "8f", 0.2489, 0.4664, 0.6007]], "relaxed_in": "r²SCAN+rVV10", "starting_structure": "a guess, made by putting other elements into another crystal's structure, with its cell estimated from like compounds, by learned potentials and a fit to DFT's volumes"}, "values": {"refractive_index_at_long_wavelengths": 1.95, "electronic_permittivity": 3.82, "refractive_index_at_589_nm": 2.0, "refractive_index_at_589_nm_by_polarisation": {"at 40° from c": 1.97, "along b": 2.02, "at 43° from a": 2.02}, "birefringence_at_long_wavelengths": 0.043, "birefringence_at_589_nm": 0.047, "abbe_number": 29, "onset_of_direct_absorption_at_1_per_μm_eV": 4.63, "onset_above_band_gap_eV": 0.11, "onset_of_direct_absorption_at_10_per_μm_eV": 4.97, "direct_absorption_at_589_nm_per_μm": 0, "efficiency_of_an_ideal_solar_cell_0.5_μm_thick_by_direct_absorption_percent": 0.0}, "ground_state": {"method": "r²SCAN+rVV10", "program": "dft", "energy_above_hull_meV_per_atom": 1, "magnetic_order": "none"}, "notes_on_the_results": {"notes": ["Every transition is moved up by 0.89 eV, which makes the least direct gap 4.52 eV, as in HSE06. That is also its band gap.", "The transition across r²SCAN+rVV10's least direct gap, at Γ, is weak: its Kane energy 2|p|²/m is 0.06 eV, as a mean over polarisations. That is summed over the 3 transitions within about 0.03 eV of the lowest. The first transition at that point whose mean Kane energy is 1 eV or more lies 1.46 eV higher.", "The polarisations' onsets lie close together: their spread, from where one reaches 1 per μm to where all do, is 0.06 eV.", "Up to 12 eV, the mean ε₂, smoothed by 0.1 eV, has peaks of 1.8 at 5.3 eV and 6.6 at 8.1 eV.", "Spin–orbit coupling, which is left out, narrows the least direct gap by 0.09 eV, and may move the onsets by as much."]}, "run_times": {"this_property": ["HSE06 single point with band energies (14 atoms, 10 k-points, bands at 6 k-points): 11 s on 16 vCPUs (AMD EPYC).", "r²SCAN+rVV10 single point with independent-particle optics, 2 runs (14 atoms, 36 k-points): 61 s (1 k-point for the optics, 72 empty bands) and 13 min (113 empty bands, k·p interpolation between the k-points) on 4 vCPUs (Intel Xeon).", "Together these used 60 vCPU-minutes."]}}